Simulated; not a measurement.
{"molecule": "AlMe2(OSiMe3)", "what": "The cross section and rate for the ionisation of dimethyl(trimethylsiloxo)aluminium by electrons, with its polarisability, in the gas", "formula": "C5H15AlOSi", "ligands": {"Me": "methyl", "OSiMe3": "trimethylsiloxo"}, "about": "Each species is calculated as one molecule in vacuum, in its lowest form found. Molecules are chosen to fill series, and some have never been made.", "series": ["The ions of MMe2(OSiMe3), in the gas", "The ions of Al(OSiMe3)X2, in the gas", "The ions of AlMe2X, in the gas"], "method": {"structure": "The lowest form found of the neutral, a singlet, from starts that the learned potential OrbMol-v2 proposed. It was relaxed in ωB97X-D3(BJ), in PySCF.", "cross_section": "The binary-encounter-Bethe (BEB) model of Kim and Rudd (Phys. Rev. A 50, 3954), a formula with no fitted constant, on the binding and kinetic energies of Hartree–Fock orbitals from PySCF 2.15.1. Those are in def2-TZVP. The level with the largest share (91%) of the orbital that ωB97X-D3(BJ)'s ion lacks is moved to ωB97M-V's vertical ionisation energy, as is any that lies above that, and the others keep Hartree–Fock's energies, which are often too deep. The rates depend strongly on those levels, so they're rougher than the peak. It's the total over all the ions that a collision gives, but leaves out excitation followed by autoionisation. Orbitals of like energies are listed together. Atoms beyond Ne have that basis uncontracted, and SBKJC core potentials, after Huo and Kim (Chem. Phys. Lett. 319, 576). Ionisation from those cores is left out.", "on_G₀W₀'s_levels": "The same sum, on ωB97X-D3(BJ)'s orbitals in that basis, with their binding energies from PySCF's G₀W₀ (density-fitted, by analytic continuation), and with no level moved. Each estimates a band of the photoelectron spectrum, without spin–orbit coupling, though beyond about 20 eV a real band often breaks up into satellites. Levels that DFT puts deeper than 40 eV only keep DFT's energies, and are marked so. A level's make-up is Löwdin's, in the free atoms' orbitals.", "dipole_and_polarisability": "ωB97M-V without its VV10 term, in PySCF, with all electrons in x2c-TZVPPall and diffuse functions. The polarisability is the electronic part alone, from the dipole in small static fields."}, "checks_against_measurements": ["On 13 measured peak cross sections of main-group molecules (etchants, CO2 and halides of Si, Ga, Ge and Sn), BEB on Hartree–Fock's levels is off by a mean of 1.54 Å² (20.6%), and it misses the limits that were set beforehand (20% in values, 50% in their differences, and 85% of those with the right sign). Its mean signed error is -9.8%, and its largest is 3.71 Å². Its differences between related molecules are 38% off, and 10 of the 11 that are clearly not zero have the right sign. On those 13, BEB on G₀W₀'s levels is off by 22.7%, and misses the limits too. On 7 more (alcohols, oxides of nitrogen and C2H2), which are too few to judge, the two are off by 12.5% and 20.6%, or 16.1% and 19.5% with a rough value for SiMe4.", "The rates, and the cross sections away from the peak, aren't checked.", "On 240 measured photoelectron bands up to 20 eV, of 50 small closed-shell molecules with no metal (matched in order), G₀W₀ is off by a mean of 0.24 eV (1.6%) and at most 1.0 eV, which passes the limit of 3% that was set beforehand. On 58 measured first bands of closed shells, many with heavy atoms, G₀W₀ is off by a mean of 0.15 eV (1.3%) and at most 0.5 eV, which passes the limit of 3% that was set beforehand. Radicals' aren't checked.", "On 16 measured polarisabilities (of hydrides, halides, three metallocenes and OsO4), ωB97M-V is off by a mean of 0.31 Å³ (3.6%), which passes the limit of 6% that was set beforehand, as do its trends. It had no case like this one, so this counts as unchecked."], "vertical_ionisation_energy_eV": {"ωB97M-V": 9.62, "PBE0-D3(BJ)": 9.11, "r²SCAN-D4": 8.79, "B2GP-PLYP-D3(BJ)": 9.63, "CCSD(T)": 9.77}, "Hartree–Fock_orbitals_[binding_eV,kinetic_eV,electrons]": [[10.6, 31.1, 2, "moved to the ionisation energy"], [11.2, 33.1, 4], [12.7, 27.2, 2], [13.6, 42.5, 4], [14.3, 26.4, 8], [14.6, 25.1, 4], [14.8, 26.5, 4], [15.3, 28.0, 4], [15.6, 25.9, 2], [18.5, 40.2, 2], [24.8, 32.4, 8], [26.0, 29.6, 2], [34.9, 71.5, 2], [304.5, 435.9, 10], [558.2, 794.4, 2]], "BEB_cross_section_Å²": {"10 eV": 0.0541, "12 eV": 0.503, "15 eV": 2.07, "20 eV": 7.29, "30 eV": 14.6, "50 eV": 20.5, "70 eV": 21.7, "100 eV": 21.0, "200 eV": 16.5, "500 eV": 9.59, "1000 eV": 5.79}, "its_peak": {"eV": 73, "Å²": 21.7}, "BEB_rate_coefficient_for_Maxwellian_electrons_m³_per_s": {"kT = 2 eV": {"value": 3.6e-16, "with_the_methods'_highest_and_lowest_ionisation_energies": [3.5e-16, 4.7e-16]}, "kT = 3 eV": {"value": 3.4e-15, "with_the_methods'_highest_and_lowest_ionisation_energies": [3.3e-15, 3.9e-15]}, "kT = 5 eV": {"value": 2.5e-14, "with_the_methods'_highest_and_lowest_ionisation_energies": [2.5e-14, 2.7e-14]}, "kT = 10 eV": {"value": 1.4e-13, "with_the_methods'_highest_and_lowest_ionisation_energies": [1.4e-13, 1.5e-13]}}, "on_G₀W₀'s_levels": {"G₀W₀_levels_[binding_eV,kinetic_eV,electrons,make-up]": [[10.0, 35.6, 2, "68% C 2p"], [10.4, 37.4, 2, "57% C 2p, 21% O 2p"], [10.5, 32.6, 2, "66% C 2p"], [11.9, 30.6, 2, "59% C 2p"], [12.3, 43.5, 4, "52% O 2p, 24% C 2p"], [13.5, 27.6, 6, "57% C 2p, 34% H 1s"], [13.8, 25.9, 8, "58% C 2p, 36% H 1s"], [14.3, 25.8, 6, "54% C 2p, 30% H 1s"], [14.6, 25.1, 2, "55% C 2p, 23% H 1s"], [16.7, 37.9, 2, "52% O 2p, 20% C 2p"], [21.9, 33.2, 8, "51% C 2s, 38% H 1s"], [22.8, 30.2, 2, "49% C 2s, 33% H 1s"], [29.3, 71.7, 2, "76% O 2s"], [278.6, 435.5, 10, "99% C 1s", "DFT's"], [521.9, 793.8, 2, "100% O 1s", "DFT's"]], "BEB_cross_section_Å²": {"10 eV": 0.00343, "12 eV": 0.623, "15 eV": 3.06, "20 eV": 8.93, "30 eV": 17.0, "50 eV": 23.1, "70 eV": 24.2, "100 eV": 23.2, "200 eV": 18.1, "500 eV": 10.4, "1000 eV": 6.29}, "its_peak": {"eV": 70, "Å²": 24.2}, "BEB_rate_coefficient_for_Maxwellian_electrons_m³_per_s": {"kT = 2 eV": 4.7e-16, "kT = 3 eV": 4.3e-15, "kT = 5 eV": 3.1e-14, "kT = 10 eV": 1.7e-13}, "agreement": "Its first level, at 9.97 eV, is 4% above ωB97M-V's vertical ionisation energy. Its peak is 11% above that on Hartree–Fock's levels, and its rate at kT = 3 eV is 27% above theirs."}, "in_ωB97M-V": {"dipole_moment_D": 0.55, "mean_polarisability_Å³": 17.1}, "atoms_in_ωB97X-D3(BJ)_Å": "Al 0.000 0.000 0.000; C -1.860 -0.557 -0.118; H -2.389 -0.507 0.847; H -2.412 0.073 -0.838; H -1.938 -1.592 -0.493; C 0.883 0.622 1.623; H 0.248 0.537 2.520; H 1.177 1.682 1.524; H 1.814 0.061 1.811; C 3.681 0.501 -0.895; Si 2.346 0.199 -2.172; C 2.199 1.691 -3.288; C 2.777 -1.311 -3.185; O 0.909 -0.054 -1.429; H 3.794 -0.365 -0.223; H 4.656 0.681 -1.377; H 3.446 1.380 -0.273; H 1.408 1.542 -4.041; H 3.144 1.882 -3.822; H 1.950 2.596 -2.710; H 3.735 -1.173 -3.713; H 1.999 -1.513 -3.938; H 2.869 -2.204 -2.546", "run_times": ["ωB97X-D3(BJ) relaxations of a neutral species, with its vibrations, and its single points in four functionals and with spin–orbit coupling, and its ions at that structure, its Hartree–Fock orbitals and its dipole in small fields, in PySCF (23 atoms): 1,365 s on 8 vCPUs (Intel Xeon).", "ωB97X-D3(BJ) single points of a neutral and its cation, with the neutral's Hartree–Fock orbitals and G0W0 levels, in PySCF (23 atoms): 202 s on 8 vCPUs (Intel Xeon)."]}